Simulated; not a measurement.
{"formula": "C4H7InO5", "space_group": "Cmcm", "property": "band gap", "method": {"name": "HSE06, without phonons or spin–orbit coupling, but for the values that name the coupling", "program": "dft"}, "notes": ["Coordinates of k are in the reciprocal axes of the conventional cell."], "structure": {"cell": {"a": 14.525, "b": 6.527, "c": 7.29}, "sites": [["In", "4a", 0, 0, 0], ["H", "4c", 0, 0.3067, 0.25], ["H", "8g", 0.1811, 0.4272, 0.25], ["H", "16h", 0.2542, 0.4045, 0.6272], ["C", "8g", 0.1355, 0.7337, 0.25], ["C", "8g", 0.2122, 0.5799, 0.25], ["O", "4c", 0, 0.1596, 0.25], ["O", "16h", 0.1056, 0.2088, 0.5955]], "relaxed_in": "r²SCAN+rVV10", "starting_structure": "a measured one from the Crystallography Open Database"}, "values": {"band_gap_eV": 6.27, "gap_type": "indirect", "valence_top_at": "zone-boundary point k = (1, 0, 0)", "conduction_bottom_at": "Γ", "least_direct_gap_eV": 6.43, "least_direct_gap_at": "Γ", "band_gap_with_spin_orbit_eV": 6.27}, "ground_state": {"method": "r²SCAN+rVV10", "program": "dft", "energy_above_hull_meV_per_atom": 113, "band_gap_eV": 5.07, "magnetic_order": "none"}, "notes_on_the_results": {"notes": ["Spin–orbit coupling doesn't change the gap in r²SCAN on this structure, and so is taken not to change HSE06's."], "on_the_method": {"known_error": "In our tests on 19 crystals other than halides to which it gave over 6 eV, HSE06 missed the measured gap, mostly an edge of absorption, by 0.65 eV on average, and was usually too narrow."}}, "run_times": {"this_property": ["HSE06 single point with band energies (34 atoms, 3×3×3 k-mesh, bands at 5 k-points): 27 s on 16 vCPUs (AMD EPYC).", "r²SCAN single point (34 atoms, 36 k-points): 10 s on 4 vCPUs (AMD EPYC).", "r²SCAN single point (34 atoms, 120 k-points): 11 s on 16 vCPUs (AMD EPYC).", "r²SCAN single point with band energies (34 atoms, 36 k-points, bands at 48 k-points): 8 s on 16 vCPUs (AMD EPYC).", "r²SCAN single point with band energies (34 atoms, 36 k-points, bands at 8 k-points): 14 s on 4 vCPUs (AMD EPYC).", "r²SCAN+SOC single point with band energies (34 atoms, 36 k-points, with a search for the band edges over many further k-points): 15 s on 16 vCPUs (AMD EPYC).", "Together these used 18 vCPU-minutes.", "Of these, the runs added for a study of the band edges with spin–orbit coupling (methods run: r²SCAN, r²SCAN+SOC) used 11 vCPU-minutes.", "A calculation may also rest on runs that weren't added for it."]}}